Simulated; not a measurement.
{"fragment": "SiH(CH3)3", "formula": "SiC3H10", "covered_by": "Cl*, 9 in the cell, or 8.0 a nm²", "face": "Mo(110)", "about": "Part of a network of reactions for the thermal atomic layer deposition of Mo on itself. The slab was cut from the crystal at rev-vdW-DF2's lattice (a = 3.149 Å), and is 6.7 Å thick, with its lowest 50% of atoms held. In rev-vdW-DF2's tests of this slab with Cl, CO and an adatom, a finer k-mesh than the energies' moved an energy of adsorption by up to 0.03 eV (1.5%), a wider cell (where the site was the same) by 0.02 eV (0.8%), and more held layers by 0.02 eV (0.9%), where the percentages are of those energies' mean size. ", "method": "Plane-wave PAW DFT in our DFT code. rev-vdW-DF2 made the structures and vibrations, from starts that learned potentials proposed, and r²SCAN+rVV10, optB88-vdW and RPBE are single points on those structures. optB88-vdW is close kin to rev-vdW-DF2, so their agreement shows little. RPBE has no dispersion, so it binds large fragments too weakly, to the slab and to each other. A star marks what is adsorbed. Energies are electronic, with no zero-point energy unless they say so. PET-MAD ran with D3 dispersion. The slab is Mo64, with its lowest 32 atoms held, in a cell of 1.12 nm² by 27.5 Å, with a dipole correction. Its k-mesh is 2×2 shifted for structures and 3×3 for energies, which are extrapolated from a Gaussian smearing of 0.2 eV. Each energy had a search for lower electronic states. rev-vdW-DF2's also tested for a magnet, and the other methods have spin only where it found one. In a bond or a structure the slab's atoms are marked (s) and the layer's (l), and z is from the slab's highest atom under the layer alone. Atoms count as bonded within 1.22 times the sum of their covalent radii plus 0.1 Å, and hollows of different stacking aren't told apart. Wavenumbers are with the slab held still, so by the reduced mass the stretch of a bond to one of its atoms is too low, by up to about half where that atom is much the lighter. The layer is held still too, so the stretch of a heavy atom's bond to one of its light atoms can be several times too low. The layer's copies are spectators, and whatever the equation names is added to them. Every structure has that same count, which stay whole on the slab but are arranged anew, and its energy is taken against the layer alone, as its own search arranged it, which needn't be the lowest way. What is added can squeeze the spectators into the rest of a small cell, which can cost more than on a wide face at this coverage. Only a metal atom that is added, bare or in a complex, may bond to spectators, and not if one of its ligands is their like. Any other bond to one counts as another species, and so as another step. Whether such a layer would form, or last at a process's temperature, isn't tested here.", "the_layer_alone_in_rev-vdW-DF2": {"copies_by_their_bonds": {"Cl to 3 Mo": 8, "Cl to 4 Mo": 1}}, "known_errors": ["Against 9 binding energies of H, O and small molecules on Ru, Rh and Ir, derived from measurements, the mean absolute error was 0.33 eV (29% of the mean size) in rev-vdW-DF2, 0.49 (43%) in r²SCAN+rVV10, 0.33 (29%) in optB88-vdW and 0.29 (25%) in RPBE. In rev-vdW-DF2, all of them were too strong. RPBE's error is mostly that of NH₃ and two alkanes, which it binds too weakly or not at all. In rev-vdW-DF2, 7 differences between them of over 0.2 eV (0.61 on average) were 25% off, and 100% had the right sign. So rev-vdW-DF2 missed our pass mark (0.2 eV and 25%, with differences under 50% off and 85% right in sign). Trends between faces are barely tested. No measured case had a halogen, a precursor or a large ligand, or was on Mo or a compound.", "That check is of clean faces. Among spectators only two values were checked, water's binding among O on Ru and CO's barrier to burning among O on Rh (with 0.44 of a layer, against the measured 0.5), and the mean absolute error was 0.18 eV (20% of the mean size) in rev-vdW-DF2, 0.33 (37%) in r²SCAN+rVV10, 0.18 (21%) in optB88-vdW and 0.27 (30%) in RPBE. These are too few for a pass.", "A lower arrangement may exist. A fragment that is no step's reactant has seldom had such a start.", "Of 161 random states and tops on covered faces, a search twice as long from another seed found one lower by over 0.1 eV for 29 (18%), by 1.12 eV at most, and only a higher one for 25. It found one for 1 of the 2 that had none.", "In 14 random cases with no spin in the narrower cells, VASP's r²SCAN+rVV10 gave the saddles' heights over their two ends within 0.008 eV of this program's on average (1.0% of their mean size), and 0.04 eV at worst."], "search": "The learned potential PET-MAD relaxed 56 starts, and then 32 changes to the lowest. The starts brought the free molecule down onto the layer or into a hole in it, or took its poses from the clean face, so a lower form may lie behind a barrier. Another learned potential relaxed the lowest again. DFT relaxed 5 of the proposed structures.", "reaction": "SiH(CH3)3(g) → SiH(CH3)3*", "its_energy_eV": {"covered": {"rev-vdW-DF2": -0.36, "r²SCAN+rVV10": -0.39, "optB88-vdW": -0.49, "RPBE": 0.26, "range": "0.75 eV, 200% of their mean size (0.13 eV without RPBE)", "signs": "differ, but only by RPBE's"}, "clean": {"rev-vdW-DF2": -0.42, "r²SCAN+rVV10": -0.55, "optB88-vdW": -0.48, "RPBE": 0.44}}, "rise_from_the_clean_face_eV": {"rev-vdW-DF2": 0.06, "r²SCAN+rVV10": 0.15, "optB88-vdW": -0.01, "RPBE": -0.18, "range": "0.33 eV, of values near zero (0.16 eV without RPBE)", "signs": "differ, but only by RPBE's"}, "in_rev-vdW-DF2": {"bonded": "it lies clear of the slab", "bonded_on_the_clean_face": "no bond to the slab", "bonds_to_the_slab_Å": "none, and the nearest contact is 3.52 Å", "own_bonds_Å": {"C1–Si5": 1.88, "Si5–H6": 1.5, "Si5–C7": 1.88, "Si5–C11": 1.88}, "bader_charge_e": 0.01, "bader_charges_e": {"C1": -0.7, "Si5": 2.75, "C7": -0.7, "C11": -0.7}, "work_function_eV": {"the_layer_alone": 4.59, "with_it": 4.39}, "wavenumbers_cm-1": "19 27 34 50 75 94 162 175 184 197 200 240 604 606 625 662 694 697 827 829 845 886 899 1237 1238 1247 1401 1403 1404 1414 1414 1422 2120 2935 2937 2939 3006 3008 3010 3012 3012 3013", "to_the_nearest_spectators_Å": ["H3–Cl(l) 3.15", "H9–Cl(l) 3.15", "Si5–Cl(l) 3.79"], "structure_Å": "C1 0.00 0.00 5.03; H2 0.07 0.07 6.13; H3 0.45 -0.95 4.72; H4 0.61 0.81 4.61; Si5 -1.79 0.11 4.48; H6 -1.82 0.06 2.98; C7 -2.55 1.75 5.02; H8 -2.51 1.85 6.12; H9 -3.60 1.82 4.72; H10 -2.01 2.60 4.58; C11 -2.79 -1.33 5.15; H12 -2.80 -1.33 6.25; H13 -2.36 -2.29 4.82; H14 -3.83 -1.29 4.80; Cl(l) 1.26 -1.03 1.68; Cl(l) -3.90 2.62 1.68; Cl(l) -0.32 2.20 1.68"}, "doubts": ["Some of these results are doubtful; see the notes after them."], "notes_on_the_results": {"doubts": ["In rev-vdW-DF2 2 of 5 starts of SiH(CH3)3* on the clean face didn't stay as they were. The lowest of those became Si(CH3)3* + H*, 1.54 eV below the given state, which may be short-lived.", "On PET-MAD 35 of 112 starts of SiH(CH3)3* on the clean face broke up, so it may split as it lands. Its state is only the lowest that stayed whole."]}, "run_times": ["a search for a fragment's layers with the learned potential PET-MAD (80 atoms): 1,005 s on 16 vCPUs (AMD EPYC).", "anneals by molecular dynamics, and relaxations with a learned potential, and not DFT (73 atoms): 76 s on one shared H100.", "relaxations with a learned potential, and not DFT, 2 runs (73 to 87 atoms): 2 s each on one shared H100.", "rev-vdW-DF2 relaxation of a slab in our DFT code, 9 runs (73 to 87 atoms): 45 to 486 s each on 16 vCPUs (AMD EPYC, Intel Xeon).", "rev-vdW-DF2 single point on a slab in our DFT code, with a search for lower electronic states, 4 runs (73 to 87 atoms): 24 to 324 s each on 16 vCPUs (AMD EPYC).", "a search for a fragment's poses with the learned potential PET-MAD (78 atoms): 502 s on 16 vCPUs (Intel Xeon).", "a search for a fragment's poses among spectators with the learned potential PET-MAD (87 atoms): 548 s on 16 vCPUs (Intel Xeon).", "r²SCAN+rVV10 single point on a slab in our DFT code, with a search for lower electronic states, 2 runs (73 to 87 atoms): 129 to 219 s each on 16 vCPUs (AMD EPYC).", "optB88-vdW single point on a slab in our DFT code, with a search for lower electronic states, 2 runs (73 to 87 atoms): 62 to 83 s each on 16 vCPUs (AMD EPYC).", "RPBE single point on a slab in our DFT code, with a search for lower electronic states, 2 runs (73 to 87 atoms): 37 to 137 s each on 16 vCPUs (AMD EPYC, Intel Xeon).", "rev-vdW-DF2 force constants of an adsorbate by finite differences in our DFT code, 3 runs (87 atoms): 573 to 808 s each on 16 vCPUs (AMD EPYC, Intel Xeon)."]}